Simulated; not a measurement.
{"formula": "Na2CoO3", "space_group": "C2/m", "property": "magnetic ordering temperature, exchange couplings and magnons", "method": {"name": "r²SCAN+U (U = 2.3 eV on Co) fit to collinear orders' energies, with a classical Monte Carlo", "program": "The DFT code and UppASD 6.0.2", "known_error": "On oxides and fluorides with a U it was mostly too low, and came within a quarter of the measured ordering temperature for 7 of 9 in our first test but only 1 of 11 in a second, where it gave 0.1 to 2 times the measured one, and it was far too high for a ferromagnetic iodide."}, "notes": ["The couplings are from the energies of collinear orders, with the relaxed crystal held. 16 runs were made, in cells of up to 24 atoms. The k-meshes have 45 to 84 points.", "The Curie–Weiss temperature is much rougher than an ordering temperature, and can have the wrong sign where couplings compete.", "A coupling's neighbours are the number of such pairs that an atom of its first site has, on average.", "With the same couplings, quantum spins S would have mean-field and Curie–Weiss temperatures (S + 1)/S times as large as these classical ones.", "With a U the couplings and magnons may still be too strong. Classical spins order too low, which can hide that in the temperature.", "The remaining notes are on the crystal's structure and ground state.", "In our tests on oxides, the gap in r²SCAN with a U missed measured ones by 0.5 eV on average, and was about as often too wide as too narrow.", "r²SCAN+U can choose the wrong magnetic order, or give one to a crystal that really has none."], "caution": "Some of these results are doubtful; see the notes after them.", "values": {"neel_temperature_K": 25, "mean_field_temperature_K": 66, "curie_weiss_temperature_K": -64, "model_keeps_the_order": true, "magnon_bandwidth_meV": 33, "fastest_magnon_speed_km_per_s": 15, "mean_spins_with_what_they_induce_μB": {"Co": 1.0}, "chief_couplings": [{"pair": "Co–Co", "distance_Å": 2.93, "neighbours": 2, "spins": "opposed", "J_meV": -3.63}, {"pair": "Co–Co", "distance_Å": 3.04, "neighbours": 1, "spins": "opposed", "J_meV": -7.86}, {"pair": "Co–Co", "distance_Å": 5.15, "neighbours": 2, "spins": "parallel", "J_meV": 0.14}, {"pair": "Co–Co", "distance_Å": 5.84, "neighbours": 1, "spins": "opposed", "J_meV": -1.7}]}, "structure": {"cell": {"a": 5.151, "b": 8.874, "c": 5.576, "beta": 108.92}, "sites": [["Na", "2a", 0, 0, 0], ["Na", "2d", 0, 0.5, 0.5], ["Na", "4g", 0, 0.344, 0], ["Co", "4h", 0, 0.1711, 0.5], ["O", "4i", 0.1894, 0, 0.6973], ["O", "8j", 0.2502, 0.1916, 0.3008]], "relaxed_in": "r²SCAN+U (U = 2.3 eV on Co)", "starting_structure": "a calculated one from the Alexandria database"}, "ground_state": {"method": "r²SCAN+U", "program": "dft", "energy_above_hull_meV_per_atom": 43, "magnetic_order": "antiferromagnetic"}, "notes_on_the_results": {"notes": ["They are fitted to E = −Σ J e·e over pairs of unit vectors, so a positive J favours parallel spins. There are 7 couplings, out to 5.8 Å, which take in those of longer bonds. Of the couplings, 3 are too small to tell from none, and taken as none. The fit misses the energies by 0.06 meV per spin, where those energies span 17 meV per spin.", "All of one atom's couplings add up to: Co +17.1 meV. In such a sum each counts as positive where it favours this order. In the model, parallel spins lie 17 meV per spin above this order, with the structure held.", "In the model this order is stable against every small turn, so no spiral, canting or other order lies lower.", "In one direction its order has next to no stiffness, since its layers or chains are hardly coupled or since couplings cancel, and a lone layer or chain of such spins never quite orders. So the Monte Carlo's figure is only an estimate: the temperature at which the order spreads across the finite sample that was simulated, or across one of its layers. Whether and where the real crystal orders would depend on its anisotropy and on quantum fluctuations, which are left out.", "The magnons are from linear spin-wave theory without anisotropy. The long waves' speed in the slowest direction couldn't be settled."]}, "run_times": {"this_property": ["r²SCAN+U single point, 5 runs (spin-polarised): from 34 s (12 atoms, 84 k-points) to 52 s (24 atoms, 45 k-points) on 4 vCPUs (Intel Xeon), summing to 3.6 min.", "r²SCAN+U single point, 11 runs (24 atoms, 48 k-points, spin-polarised): 13 to 20 s each on 16 vCPUs (Intel Xeon), summing to 3.2 min.", "UppASD, classical Heisenberg Monte Carlo temperature scan with the model's ground state and spin waves (2 spins and 6 couplings per cell, supercells of some thousands of spins): 33 s on 16 vCPUs (AMD EPYC).", "Together these used 74 vCPU-minutes."]}}